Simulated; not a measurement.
{"property": "migration barrier of a dopant or an impurity", "host": "BeO", "host_structure": "wurtzite", "guest": "Mo", "defect": "interstitial Mo", "charge": 2, "unpaired_electrons": 2, "choice_of_charge": "A rough first look in r²SCAN tried the charges +6, +5, +4, +3 and +2. This one was taken as the lowest of those over part of the gap. It needn't be the stable one at a given Fermi level.", "definition": "The highest point of the lowest path that was found on which the guest can travel without end in at least one direction, counted from the defect's lowest form (a form is a relaxed local minimum), at a fixed charge and spin. As for diffusion in equilibrium, the path needn't pass through that form, though a guest that starts there has to get out of it first. The guest may take a host atom's site while that atom stays beside it (within 3.3 Å for the lowest form, unless the path has a lower one, and about 4.6 Å on the way, or 0.3 Å more in the larger cell). It leaves out the energy to form the defect, and any trapping at others.", "method": "Plane-wave PAW DFT in our DFT code, on the host's r²SCAN lattice, with the supercell fixed and all atoms free. Forms were relaxed from many starts and joined by climbing-image elastic bands, in r²SCAN at 420 eV, in 144 sites with one mean-value k-point. The search then went on from its low forms and hops in 432 sites with the Γ point. In all it took 235 relaxations and 234 bands in r²SCAN. r²SCAN's barrier is from single points on the deciding structures, at 520 eV with one mean-value k-point. HSE06's adds to each of those the change from r²SCAN to HSE06 in the 144-site cell, where both relaxed the forms and the bands. HSE06 had no search of its own. The number of unpaired electrons was held, and a path on which it changes could be lower. A charged cell has a uniform background, and no correction, which would nearly cancel in a barrier. There is no zero-point, thermal, spin–orbit or added dispersion term.", "known_errors": "Against measured barriers of interstitials, r²SCAN missed 13 in covalent semiconductors, mostly silicon, by 0.11 eV on average (at worst 0.75 too low); 5 of H, Li and He in TiO₂, SnO₂ and In₂O₃ by 0.42 eV on average (at worst 1.15 too low); and 10 loosely measured ones, most in nitrides, by 0.43 eV on average (at worst 1.15 too low). HSE06 did about as well. None was of a halogen or in HfO₂, ZrO₂ or Al₂O₃, and a measured barrier can include trapping or be along a harder direction. The search can miss a lower form or path. A second one, with other random starts and twice the effort, moved 3 of 97 barriers by over 0.1 eV. VASP, on the same structures, came within 0.02 eV of 18 r²SCAN barriers of closed-shell defects in hosts with a gap, on average, and 0.11 at worst.", "migration_barrier_eV": {"r2SCAN": 1.62, "HSE06": 1.73}, "r2SCAN_barrier_is_for_travel": "within the (0 0 1) plane", "directions": {"about": "These are r²SCAN's as relaxed, and those by extent count from form A. Directions and planes are in the conventional cell, and stand for their equivalents, which together may span more dimensions than one path does. All but the lowest had a lighter search, and so are upper bounds.", "r2SCAN_barriers_by_extent_of_travel_eV": {"within the (0 0 1) plane": 1.62, "in all three dimensions": 2.0}}, "path": {"about": "Structures and energies here are r²SCAN's as relaxed, before the final single points, and energies count from form A. A letter stands for all of a form's copies by symmetry, and a hop may be taken either way. Up to five of the lowest forms are listed, with those on the path. Other atoms than those named may lie well off their sites.", "forms": {"A": {"r2SCAN_energy_eV": 0.0, "is": "Mo between the sites. Nearest to the guest are 6 O at 2.03 to 2.15 Å and at least 6 Be at 2.15 to 2.44 Å."}, "B": {"r2SCAN_energy_eV": 0.18, "is": "Mo between the sites. Nearest to the guest are 6 O at 2.04 to 2.15 Å and at least 6 Be at 2.13 to 2.52 Å."}, "C": {"r2SCAN_energy_eV": 0.18, "is": "Mo 0.4 Å from a site of Be, with a displaced Be atom 2.2 Å from it. Nearest to the guest are 5 O at 1.93 to 2.21 Å and 1 Be at 2.17 Å."}, "D": {"r2SCAN_energy_eV": 0.24, "is": "Mo between the sites. Nearest to the guest are 6 O at 2.04 to 2.16 Å and 5 Be at 2.15 to 2.45 Å."}, "E": {"r2SCAN_energy_eV": 0.73, "is": "Mo 0.4 Å from a site of Be, with a displaced Be atom 3.2 Å from it. Nearest to the guest are 5 O at 1.92 to 2.29 Å and 1 Be at 2.20 Å."}}, "hops": [{"hop": 1, "between": ["A", "B"], "largest_moves": "Be by 1.2 Å", "r2SCAN_energies_along_it_eV": [0.0, 0.0, 0.13, 0.3, 0.18]}, {"hop": 2, "between": ["D", "B"], "largest_moves": "Be by 1.1 Å", "r2SCAN_energies_along_it_eV": [0.24, 0.36, 0.49, 0.32, 0.18]}, {"hop": 3, "between": ["D", "C"], "largest_moves": "Mo by 1.8 Å, Be by 1.4 Å and Be by 1.1 Å", "r2SCAN_energies_along_it_eV": [0.24, 0.26, 0.76, 1.16, 1.62, 1.19, 0.73, 0.68, 0.18], "is_the_highest": true, "its_moments_or_occupations_change_on_the_way": true}], "a_sequence_of_hops_that_repeats": [1, 2, 3, 3, 2, 1], "at_the_highest_saddle": "Nearest to the guest are 3 O at 1.98 to 2.00 Å, 3 O at 2.21 to 2.32 Å and 4 Be at 2.22 to 2.46 Å."}, "other_spins_with_energies_over_this_lowest_form": [{"unpaired_electrons": 0, "is_a_closed_shell": true, "lowest_form_eV": {"r2SCAN": 0.17, "HSE06": 0.25}, "top_of_its_path_eV": {"r2SCAN": 2.0, "HSE06": 2.0}}], "r2SCAN_as_relaxed_by_sites_in_the_supercell_eV": {"144": 1.65, "432": 1.62, "144, for the larger cell's form and saddle": 1.65}, "structures": {"about": "The cells are the host's r²SCAN ones. The atoms are those within 4.5 Å of the guest, in Å from it, as r²SCAN relaxed them. The saddle needn't lie beside the lowest form.", "space_group": "P6_3mc (186)", "conventional_cell_ang": [[2.69, 0.0, 0.0], [-1.345, 2.33, 0.0], [0.0, 0.0, 4.37]], "supercell_ang": [[0.0, 13.979, 0.0], [-12.106, 6.99, 0.0], [0.0, 0.0, 17.479]], "lowest_form": ["Mo 0.00 0.00 0.00", "O 0.00 1.52 1.35", "O 1.35 -0.77 1.32", "O -1.35 -0.77 1.32", "O 0.00 -1.62 -1.37", "O -1.43 0.79 -1.39", "O 1.43 0.79 -1.39", "Be 0.00 1.68 -1.34", "Be 1.48 -0.84 -1.57", "Be -1.48 -0.84 -1.57", "Be 0.00 -1.63 1.77", "Be 1.43 0.81 1.80", "Be -1.43 0.81 1.80", "Be 0.00 -3.16 -0.61", "Be 2.74 1.57 -0.62", "Be -2.74 1.57 -0.62", "O 2.68 1.54 1.03", "O -2.68 1.54 1.03", "O 0.00 -3.09 1.03", "O 0.00 3.18 -1.25", "O 2.76 -1.60 -1.27", "O -2.76 -1.60 -1.27", "Be -1.42 0.85 -3.04", "Be 1.42 0.85 -3.04", "Be 0.00 -1.67 -3.04", "Be 0.00 3.11 1.62", "Be 2.71 -1.56 1.61", "Be -2.71 -1.56 1.61", "O 1.38 -0.81 -3.31", "O -1.38 -0.81 -3.31", "O 0.00 1.59 -3.35", "O 0.00 -1.59 3.36", "O 1.38 0.79 3.38", "O -1.38 0.79 3.38", "Be 0.00 1.57 3.83", "Be 1.37 -0.80 3.83", "Be -1.37 -0.80 3.83", "Be -1.36 3.90 -0.62", "Be 1.36 3.90 -0.62", "Be 2.70 -3.13 -0.62", "Be -2.70 -3.13 -0.62", "Be 4.06 -0.78 -0.62", "Be -4.06 -0.78 -0.62", "O 1.34 3.87 1.02", "O -1.34 3.87 1.02", "O 2.69 -3.10 1.02", "O -2.69 -3.10 1.02", "O 4.03 -0.79 1.02", "O -4.03 -0.79 1.02", "O 2.69 3.10 -1.17", "O -2.69 3.10 -1.17", "O 1.34 -3.89 -1.17", "O -1.35 -3.89 -1.17", "O 4.04 0.77 -1.17", "O -4.04 0.77 -1.17", "Be 0.00 3.25 -2.91", "Be 2.69 3.11 1.58", "Be -2.69 3.11 1.58", "Be 4.05 0.76 1.57", "Be -4.05 0.76 1.57", "Be 1.35 -3.89 1.57", "Be -1.35 -3.89 1.57", "Be 2.87 -1.66 -2.92", "Be -2.87 -1.66 -2.92"], "highest_saddle": ["Mo 0.00 0.00 0.00", "O -0.12 1.03 1.69", "O -1.67 0.10 -1.06", "O 1.65 -0.03 -1.13", "O 1.30 -1.29 1.24", "Be -1.60 -1.47 -0.48", "Be 1.52 -1.55 -0.56", "O -1.42 -1.29 1.26", "O -0.02 -2.09 -0.99", "Be 0.86 2.15 0.15", "Be 1.40 0.24 2.01", "Be -1.54 0.24 2.00", "Be -0.07 -2.15 1.83", "O -0.03 2.72 -0.99", "Be 2.75 0.88 -0.43", "Be 1.36 0.14 -2.70", "Be -2.84 0.98 -0.40", "Be -1.46 0.17 -2.66", "O 2.66 0.96 1.28", "O -2.77 0.98 1.28", "O -0.05 0.94 -3.09", "Be -0.15 2.60 2.03", "Be -0.05 -2.15 -2.67", "Be -0.14 2.47 -2.62", "O 1.22 3.17 1.33", "Be -1.42 3.35 -0.38", "O 2.57 2.48 -0.95", "O 2.78 -2.26 -0.98", "O 1.32 -1.41 -3.18", "O -1.41 -1.39 -3.15", "O -2.84 -2.21 -0.96", "Be -0.05 -3.71 -0.40", "O 1.32 0.19 3.56", "O -1.42 3.31 1.29", "O -2.74 2.52 -0.92", "O -1.46 0.18 3.57", "O -0.06 -3.66 1.24", "Be 2.68 -2.15 1.80", "Be 1.33 3.47 -1.32", "Be -2.80 -2.14 1.81", "O -0.06 -2.12 3.45", "Be 2.65 2.52 1.86", "Be -2.78 2.54 1.82", "Be -0.07 0.98 4.07", "O 4.08 0.17 -0.94", "O -4.15 0.19 -0.93", "O 2.68 0.95 -3.18", "O -2.78 0.98 -3.15", "Be 4.07 -1.39 -0.41", "Be 2.69 -2.19 -2.66", "Be -4.16 -1.37 -0.40", "Be -2.78 -2.17 -2.63", "O 3.99 -1.36 1.25", "O -0.09 2.56 3.60", "Be 4.03 0.18 1.81", "Be 1.30 -1.38 4.03", "Be -1.42 -1.38 4.04"]}, "warnings_in_any_run_including_those_set_aside": {"cutoff_below_recommended": "The cutoff of 420 eV is below the recommended 500 eV.", "changed_orbitals": "An atom's p, d or f electrons moved to other orbitals or atoms between two SCF runs.", "changed_spin": "The magnetic moment of an atom or the cell changed by 0.1 Bohr magnetons between two SCF runs.", "neb_electronic_states": "The barrier may be based on energies from two different electronic states.", "neb_end_point": "The last end point is at least 0.048 eV higher than another geometry on the same side of the energy maximum, so the barrier from this end point is underestimated.", "lost_moment": "An atom or the cell lost its initial magnetic moment."}, "run_times": ["a first look at one charge, with several r²SCAN relaxations side by side, in our DFT code (145 atoms): 356 s on 16 vCPUs (AMD EPYC).", "a stretch of the search, which is many r²SCAN relaxations and elastic bands, in our DFT code, 13 runs (145 to 433 atoms): 998 to 6,862 s each on 16 vCPUs (AMD EPYC).", "r²SCAN single point, in our DFT code, 7 runs (145 atoms): 12 to 26 s each on 16 vCPUs (AMD EPYC).", "r²SCAN single point, at the higher cutoff and on the finer mesh, in our DFT code, 7 runs (433 atoms): 87 to 177 s each on 16 vCPUs (AMD EPYC).", "relaxations in r²SCAN and then in HSE06, in our DFT code, 3 runs (145 atoms): 94 to 292 s each on 16 vCPUs (AMD EPYC).", "elastic bands in r²SCAN and then in HSE06, with their ends' relaxations, in our DFT code, 4 runs (145 atoms): 769 to 2,709 s each on 16 vCPUs (AMD EPYC).", "HSE06 single point, in our DFT code, 2 runs (145 atoms): 63 to 147 s each on 16 vCPUs (AMD EPYC).", "r²SCAN single points that test a closed shell against spin-polarised states, in our DFT code (433 atoms): 511 s on 16 vCPUs (AMD EPYC).", "r²SCAN and HSE06 single points that test a closed shell against spin-polarised states, in our DFT code, 2 runs (145 atoms): 406 to 477 s each on 16 vCPUs (AMD EPYC)."]}